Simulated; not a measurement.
{"material": "amorphous Ta₈₇La₇Hf₆ oxide", "nominal_atomic_percent": {"Hf": 1.76, "La": 2.06, "O": 70.59, "Ta": 25.59}, "how_its_cells_were_made": "The learned potential PET-MAD-S 1.6 cooled 6 melts of about 102 atoms (starting temperature 4100 to 4500 K) at 90 to 99 K/ps, with its pressure corrected to DFT's, to 45% of their starting temperature, and then to 300 K in a few ps. VASP, in r²SCAN+rVV10 without spin, then relaxed each glass's atoms and volume at 0 K. Springs kept the hot anions from pairing. So fast a quench leaves more disorder than a real glass has, and the composition may really crystallise or unmix.", "cell": "Number 4 of 6. One cell's values scatter about the glass's.", "atoms_in_the_cell": {"Hf": 1, "La": 2, "O": 70, "Ta": 26}, "structure": {"method": "A learned potential's quench, last relaxed in r²SCAN+rVV10 by our DFT code.", "cubic_cell_side_angstrom": 11.148, "positions_angstrom": {"Hf": [[9.44, 3.89, 8.73]], "La": [[5.21, 0.09, 1.44], [10.89, 6.11, 5.13]], "O": [[6.73, 8.07, 5.86], [1.62, 2.09, 10.8], [5.58, 3.98, 6.2], [11.05, 6.68, 10.2], [6.85, 6.38, 2.48], [2.32, 10.11, 5.57], [8.18, 8.36, 9.06], [6.05, 1.35, 10.64], [7.81, 3.03, 9.72], [10.66, 6.94, 7.28], [8.59, 4.29, 6.8], [0.14, 4.36, 7.94], [9.24, 8.55, 0.37], [10.84, 0.12, 6.47], [6.56, 5.87, 7.5], [5.06, 5.63, 9.51], [8.48, 11.03, 0.64], [1.37, 9.64, 3.31], [6.46, 9.17, 1.31], [0.43, 3.55, 5.35], [9.67, 2.11, 7.82], [10.43, 0.4, 10.14], [5.6, 8.33, 8.95], [7.08, 11.06, 3.38], [5.33, 6.01, 4.67], [3.7, 0.37, 3.72], [0.67, 5.47, 1.28], [4.14, 9.01, 6.9], [8.08, 4.06, 1.25], [10.69, 8.64, 5.32], [3.59, 9.45, 1.98], [3.98, 7.3, 0.31], [7.26, 1.52, 7.01], [9.38, 1.91, 4.83], [2.75, 8.46, 9.47], [8.4, 6.09, 4.7], [9.18, 6.36, 1.59], [6.93, 6.79, 11.02], [1.09, 1.76, 8.18], [0.97, 1.31, 3.8], [5.02, 0.13, 8.28], [2.24, 10.76, 8.41], [4.1, 6.36, 6.89], [2.0, 5.62, 4.59], [9.73, 2.11, 2.21], [4.28, 10.12, 10.64], [1.15, 3.14, 2.25], [2.54, 4.65, 10.72], [8.33, 8.59, 3.32], [2.94, 4.1, 7.5], [1.75, 10.54, 11.11], [2.3, 1.75, 5.98], [5.25, 9.42, 4.4], [10.49, 9.27, 9.1], [5.4, 4.08, 0.5], [10.07, 4.5, 3.4], [8.68, 5.88, 9.06], [3.66, 5.45, 2.06], [8.24, 10.45, 5.81], [3.49, 1.85, 1.61], [7.28, 3.92, 4.08], [7.86, 11.11, 9.1], [10.92, 7.43, 2.95], [10.6, 3.76, 10.54], [6.97, 1.84, 1.78], [3.62, 3.48, 4.01], [5.31, 2.99, 8.59], [1.19, 8.23, 0.89], [3.45, 7.74, 4.36], [9.81, 10.76, 3.18]], "Ta": [[10.74, 9.16, 3.64], [4.11, 5.46, 0.13], [3.66, 5.38, 3.91], [7.22, 9.49, 4.57], [4.86, 7.69, 5.75], [4.77, 4.69, 7.71], [7.25, 4.95, 5.75], [6.85, 6.93, 9.16], [2.76, 1.97, 3.25], [0.99, 3.77, 0.39], [9.04, 1.02, 6.43], [6.88, 3.0, 0.25], [3.2, 9.62, 3.86], [10.81, 2.71, 3.7], [1.55, 0.2, 6.68], [10.0, 7.42, 8.85], [2.84, 8.89, 0.22], [8.51, 0.68, 2.3], [1.35, 3.28, 7.05], [7.61, 7.79, 1.42], [4.14, 9.54, 8.73], [8.21, 5.06, 2.87], [9.06, 10.14, 10.11], [6.31, 1.38, 8.68], [1.11, 0.58, 9.87], [10.89, 7.01, 0.96]]}}, "density": {"method": "The volume that VASP's r²SCAN+rVV10 gave after the learned potential's quench.", "known_error": "It was 4% from the measured density (root mean square) in 45 oxide glasses and dense films.", "g_per_cm3": 7.53}, "thermal_conductivity": {"method": "Calculated by the harmonic theory of Allen and Feldman, in r²SCAN+rVV10 without spin, by our plane-wave PAW DFT code. That relaxed the cell's atoms again at its volume, to 0.003 eV/Å, and found its force constants by perturbation theory, at 500 eV and Γ. They were interpolated to 4×4×4 wavevectors, with the long-ranged forces of the Born charges. A mode's diffusivity sums its couplings to the others by the heat flux, and we gave that sum's delta function a Gaussian's standard deviation of 1.1 meV, which is four spacings of the lower half of the modes. The modes have Bose–Einstein statistics, and the structure is frozen at every temperature. Anharmonicity, the long free paths of sound waves, any electrons' heat and a film's interfaces are left out.", "known_error": "It usually reads low, and it failed its check on films. For about 55 bulk oxide glasses at room temperature, it gave a median 0.8 of the measured value, and 0.65 to 1.1 for eight in ten. About a quarter of those were measured as diffusivities, which we multiplied by our own heat capacities. For 19 oxide and nitride films the median was 0.8 too, but that range was 0.5 to 1.6, and it predicted the changes between one laboratory's films no better than assuming none. In–Zn and In–Ga–Zn oxides read 0.45 to 0.75, and no oxide of Hf or Zr could be checked. Other temperatures are nearly unchecked, and the cold values can be much lower still, as Si₃N₄'s was at 100 K.", "cautions": ["Some of these results are doubtful; see the notes after them."], "at_300_k_w_per_m_k": 0.687, "along_x_y_and_z_at_300_k_w_per_m_k": [0.629, 0.734, 0.698], "by_temperature_w_per_m_k": {"100 K": 0.374, "150 K": 0.494, "200 K": 0.578, "250 K": 0.64, "300 K": 0.687, "400 K": 0.749, "500 K": 0.786, "600 K": 0.809}, "notes_on_the_results": {"cautions": ["In this cell, some interpolated modes away from Γ are imaginary, and are left out."]}}, "dielectric_response": {"method": "Perturbation theory in r²SCAN+rVV10 by our DFT code, on a shifted 2×2×2 mesh, with the ions' part from the harmonic modes at Γ. One soft mode can dominate that part in a cell.", "known_error": "These weren't themselves checked against measurements. In 356 oxide cells both constants were a median 2% above those of a method in VASP, whose static constant erred by about 25% against measured oxides. That one was 1.6 to 1.8 times too high for five of nine films with much La or Zr, and only 0.4 to 0.6 of the four highest measured constants, those of Nb₂O₅, SrTa₂O₆, LaLuO₃ and a bismuth borate.", "electronic_dielectric_constant": 4.3, "static_dielectric_constant": 22.9, "mean_born_charges_e": {"Hf": 6.14, "La": 4.64, "O": -2.52, "Ta": 6.19}}, "run_times": ["r²SCAN+rVV10 relaxation, perturbation theory with a field and Allen–Feldman sums in our DFT code (99 atoms): 686 s on 16 vCPUs (AMD EPYC)."]}